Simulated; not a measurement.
{"formula": "Ta2NiS5", "space_group": "Cmcm", "property": "relaxed structure and ground state", "method": {"name": "B3LYP", "program": "dft", "in_general": "The crystal is relaxed with density functional theory in a plane-wave PAW code, using B3LYP, a hybrid functional that was fitted to molecules, with a fifth of exact exchange, with spin. DFT starts from a learned potential's guess (PET-MAD or PET-OMat) where that lies near the starting structure, and from the starting structure too where the guess goes far. A few collinear magnetic orders are tried wherever a moment survives, and the relaxation keeps the starting symmetry unless such an order lowers it. All this is at 0 K, for perfectly ordered crystals, without zero-point energy, spin–orbit coupling, a Hubbard U or long-range dispersion forces. Here r²SCAN relaxes each crystal first and searches its magnetic orders. B3LYP then relaxes it again on a coarser k-mesh, and its energy is corrected to the usual mesh by the change that r²SCAN shows between the two. In HSE06, where we tested it, that leaves an error of about 2 meV per atom in an insulator, and up to 20 in a metal. Where both functionals give a crystal no moments and a gap of over 0.15 eV, and r²SCAN shows that the coarser mesh displaces its structure, that is corrected in the same way.", "caveats": ["Elemental Ni's magnetic order and energy are in doubt, since its d orbitals have several states. In our tests in HSE06, a ferromagnet of lower symmetry lay 0.05 eV per atom below the cubic one that was compared."]}, "notes": ["Elemental Ni's magnetic order and energy are in doubt, since its d orbitals have several states. In our tests in HSE06, a ferromagnet of lower symmetry lay 0.05 eV per atom below the cubic one that was compared."], "caution": "Some of these results are doubtful; see the notes after them.", "structure": {"cell": {"a": 3.489, "b": 21.523, "c": 15.378}, "sites": [["Ni", "4c", 0, 0.2167, 0.25], ["Ta", "8f", 0, 0.2678, 0.6104], ["S", "4c", 0, 0.7857, 0.25], ["S", "8f", 0, 0.1547, 0.1333], ["S", "8f", 0, 0.3052, 0.051]], "relaxed_in": "B3LYP", "starting_structure": "a calculated one from the Materials Project", "before_relaxation": {"space_group": "Cmcm", "cell": {"a": 3.43, "b": 12.67, "c": 15.162}, "sites": [["Ni", "4c", 0, 0.1992, 0.25], ["Ta", "8f", 0, 0.2782, 0.609], ["S", "4c", 0, 0.8138, 0.25], ["S", "8f", 0, 0.0904, 0.1361], ["S", "8f", 0, 0.3467, 0.0501]]}}, "values": {"volume_Å3_per_atom": 36.09, "density_g_per_cm3": 3.34, "formation_energy_eV_per_atom": -1.08, "band_gap_eV": 1.25, "least_direct_gap_eV": 1.25, "magnetic_order": "none"}, "notes_on_the_results": {"notes": ["Relaxed Ta₂NiS₅: space group Cmcm, 16 atoms in the primitive cell, 36.09 Å³ per atom, 3.34 g/cm³", "Neighbours: Ni has 4 S (2 at 2.24 and 2 at 2.29 Å) and 4 Ta at 2.79 Å [NiS₄ tetrahedron, angles 99 to 113°]. Ta has 6 S (3 at 2.44, 2 at 2.52 and 1 at 2.61 Å) and 2 Ni at 2.79 Å [TaS₆ octahedron, angles 81 to 101°]. S1 has 2 Ni at 2.29 Å and 2 Ta at 2.44 Å. S2 has 1 Ni at 2.24 Å and 2 Ta at 2.44 Å. S3 has 3 Ta (2 at 2.52 and 1 at 2.61 Å). The shortest Ni–Ni distance is 3.49 Å and Ta–Ta 3.49 Å.", "The strongest bonds, judged by their lengths, form layers, and the shortest contact between those is S–S at 7.82 Å.", "Formation energy: −1.080 eV per atom, from ferromagnetic fcc Ni (space group Fm-3m), bcc Ta (space group Im-3m) and orthorhombic S₈ (space group Fddd).", "Magnetism: no moments. No lower state with moments came from a search in r²SCAN, or from a start with high spins in B3LYP.", "r²SCAN had relaxed the crystal to 20.74 Å³ per atom.", "Band gap (B3LYP): 1.25 eV, direct, at Γ. The valence bands are as high at the zone-boundary point k = (0, 1, 0), to within 0.01 eV. On this structure r²SCAN's gap is 0.26 eV, and direct. Here k is in the reciprocal axes of the conventional cell."], "on_the_method": {"caveats": ["Its layers, chains or molecules are all but unbound in this functional, so its volume probably depends on where the relaxation stopped."]}}, "run_times": {"this_calculation": ["r²SCAN single point, 4 runs (16 atoms): from 16 s (40 k-points, spin-polarised) to 18 s (40 k-points) on 4 vCPUs (AMD EPYC), summing to 67 s.", "r²SCAN single point, 8 runs: from 7 s (16 atoms, 120 k-points, spin-polarised, light settings) to 39 s (32 atoms, 60 k-points, spin-polarised, light settings) on 16 vCPUs, summing to 2.8 min.", "r²SCAN relaxation, 2 runs (16 atoms): 19 s (324 k-points, 2 steps) and 23 s (225 k-points, 9 steps) on 16 vCPUs (AMD EPYC).", "B3LYP single point, 2 runs (16 atoms, 40 k-points): 43 s and 86 s (spin-polarised) on 16 vCPUs (Intel Xeon).", "B3LYP single point (16 atoms, 20 k-points): 16 s on 32 vCPUs (AMD EPYC).", "B3LYP single point, 2 runs (16 atoms, 40 k-points): 1.7 min and 6.4 min (spin-polarised) on 16 vCPUs.", "PBEsol+U single point (16 atoms, 12 k-points, spin-polarised): 11 s on 4 vCPUs (AMD EPYC).", "B3LYP relaxation (16 atoms, 40 k-points, 23 steps): 7.3 min on 16 vCPUs (AMD EPYC).", "B3LYP relaxation (16 atoms, 40 k-points, 2 steps): 2.2 min on 32 vCPUs (Intel Xeon).", "r²SCAN single point with band energies (16 atoms, 40 k-points, bands at 70 k-points): 26 s on 16 vCPUs (Intel Xeon).", "r²SCAN single point with band energies (16 atoms, 40 k-points, bands at 15 k-points): 20 s on 4 vCPUs (AMD EPYC).", "B3LYP single point with band energies (16 atoms, 20 k-points, bands at 1 k-point): 21 s on 32 vCPUs (AMD EPYC).", "Together these used 7.3 vCPU-hours."]}}